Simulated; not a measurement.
{"formula": "Ru2Br3Cl3", "space_group": "Pm", "property": "magnetic ordering temperature, exchange couplings and magnons", "method": {"name": "r²SCAN linear response, with a classical Monte Carlo", "program": "The DFT code and UppASD 6.0.2"}, "notes": ["These values belong to the calculated collinear order, which may well not be the real one, and another order would have others.", "The spins are turned slightly, with all the electrons free to relax, and the energy is mapped on E = −Σ J e·e over pairs of unit vectors, so a positive J favours parallel spins.", "The model leaves out anisotropy, which can hold a collinear order against a small gain.", "The Curie–Weiss temperature is much rougher than an ordering temperature, and can have the wrong sign where couplings compete.", "A coupling's neighbours are the number of such pairs that an atom of its first site has, on average.", "The remaining notes are on the crystal's structure and ground state.", "Without a U, r²SCAN+rVV10 can turn an insulating oxide or halide with moments into a metal.", "r²SCAN+rVV10 can give a metal moments that are too large, or that the real one lacks, and can choose the wrong order."], "caution": "Some of these results are doubtful; see the notes after them.", "values": {"curie_temperature_K": null, "mean_field_temperature_K": null, "curie_weiss_temperature_K": 26, "model_keeps_the_order": false, "magnon_bandwidth_meV": null, "mean_spins_with_what_they_induce_μB": {"Ru": 0.32}, "chief_couplings": [{"pair": "Ru–Ru", "distance_Å": 2.84, "neighbours": 1, "J_meV": 0.62}, {"pair": "Ru–Ru", "distance_Å": 2.86, "neighbours": 1, "J_meV": 0.83}, {"pair": "Ru–Ru", "distance_Å": 5.7, "neighbours": 2, "J_meV": -1.39}, {"pair": "Ru–Ru", "distance_Å": 6.82, "neighbours": 4, "J_meV": 0.27}, {"pair": "Ru–Ru", "distance_Å": 6.94, "neighbours": 4, "J_meV": 0.28}, {"pair": "Ru–Ru", "distance_Å": 8.54, "neighbours": 1, "J_meV": 3.13}, {"pair": "Ru–Ru", "distance_Å": 8.57, "neighbours": 1, "J_meV": 2.96}, {"pair": "Ru–Ru", "distance_Å": 11.41, "neighbours": 2, "J_meV": -2.05}, {"pair": "Ru–Ru", "distance_Å": 19.97, "neighbours": 1, "J_meV": -0.95}]}, "structure": {"cell": {"a": 6.19, "b": 5.703, "c": 6.283, "beta": 119}, "sites": [["Ru", "2c", 0, 0.2511, 0], ["Br", "1a", 0.0113, 0, 0.6832], ["Br", "1a", 0.3253, 0, 0.3193], ["Br", "1b", 0.6722, 0.5, 0.6806], ["Cl", "1a", 0.7003, 0, 0.0056], ["Cl", "1b", 0.3023, 0.5, 0.9976], ["Cl", "1b", 0.9896, 0.5, 0.297]], "relaxed_in": "r²SCAN+rVV10", "starting_structure": "a calculated one from the Open Quantum Materials Database"}, "ground_state": {"method": "r²SCAN+rVV10", "program": "dft", "energy_above_hull_meV_per_atom": 7, "magnetic_order": "ferromagnetic"}, "notes_on_the_results": {"notes": ["No d or f shell in it has a moment of over 0.25 μB, so the model takes the atoms with the largest moments for its spins. Such moments needn't act as rigid spins, so its temperatures may be far off.", "An oxide or a halide without a gap is often a false metal, whose couplings can be far from the real crystal's.", "In this calculation it is a metal.", "All of one atom's couplings add up to: Ru +6.61 meV. The model fades them out between 12 and 24 Å, and each sum is of the faded ones, though the chief couplings are given whole. Couplings that aren't listed change these sums markedly.", "Cooled in UppASD, the model ends in a spiral or canted state, 2.1 meV per spin below this order. That gain is 38.8% of the cooled state's energy. In that state the Ru–Ru pairs at 5.70 Å that are parallel in this order have a mean cosine of −0.31, and the Ru–Ru pairs at 11.41 Å that are parallel in this order have a mean cosine of −0.81.", "In a classical Monte Carlo (UppASD) the cooled state orders at 14 K, against 40 K in mean field. Since that state isn't the collinear order that was calculated, neither of its temperatures is given as a value. Couplings from small turns may not hold so far from the calculated order, so they suggest only that turning some spins would lower it. In two directions or three the order has next to no stiffness against a slow twist, since its couplings are weak there, or cancel. The Monte Carlo's figure then rests on what little holds the order together, and on the shape of the sample that was simulated, so it isn't given as a value. Whether and where the real crystal orders would also depend on quantum fluctuations and on the anisotropy, which is left out.", "The response is on a k-mesh of 490 points, with a smearing of 0.1 eV.", "A metal's distant couplings converge slowly. In our test on 142 metals of up to 16 atoms, by the force theorem, a k-mesh 1.5 times as fine, with the couplings faded out by 36 Å, changed the mean-field temperature by a median 1%. It changed those stiffnesses and magnon speeds that we would give as values by a median 3%, and one in ten by over 14%, and it reversed the order's stability against small turns in 9 of the metals."]}, "run_times": {"this_property": ["r²SCAN single point (8 atoms, 96 k-points, spin-polarised, light settings): 23 s on 4 vCPUs (Intel Xeon).", "r²SCAN single point with exchange couplings (8 atoms, 490 k-points, spin-polarised): 19 min on 8 vCPUs (Intel Xeon).", "UppASD, classical Heisenberg Monte Carlo temperature scan with the model's ground state (2 spins and 630 couplings per cell, supercells of some thousands of spins): 5.2 min on 2 vCPUs (AMD EPYC).", "Together these used 2.7 vCPU-hours."]}}